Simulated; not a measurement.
{"material": "I4/mcm Mo₅Si₃(110) on I4/mcm Mo₂B(211)", "family": "joints between two conductors", "design": {"substrate": "Mo2B", "film": "Mo5Si3", "fit": 1}, "method": "One abrupt interface between two stoichiometric slabs in vacuum, at 0 K, with the film strained to the substrate. Indices are on the axes of each space group's standard setting. Each crystal was relaxed beforehand in r²SCAN+rVV10 in VASP. The learned potential PET-MAD ranked its faces and endings, and with D3 chose the arrangement, and but for magnetic metals and some other magnets set the film's thinning and inner displacements and each slab's far face, which DFT holds as they are. r²SCAN+rVV10 in our DFT code (PAW, 480 eV, dipole correction) relaxed up to 6 Å on each side of the interface, and the same atoms of each slab alone, for up to three pairs of endings. The values are those of the pair with the highest work of separation less the cost of its two cuts, which is the potential's less what the bare slabs gain in DFT.", "check_against_measurements": {"summary": "The works were compared with published values for 30 pairs. The 6 pairs of solid elements, whose values rest on estimated surface energies, were 0.27 J/m² off (root mean square), but the 24 of a metal on a carbide, nitride or boride, mostly measured as liquid drops and then raised by 28% (the median by which the solid metals' calculated surface energies exceed their liquids' measured surface tensions), were 1.3 J/m² too high on average, and their differences hardly beat predicting none (1.15 against 1.26 J/m²). The work functions of 41 faces, nearly all of elements, were 0.31 eV off, and 0.11 eV too low on average. Works between other compounds, and the distance, are unchecked. About a fifth of the library was added after this comparison: most of its magnets, ordered alloys and semimetals, every crystal of over 24 atoms, and those with Pr, Nd or a noble gas.", "properties": {"work of separation": {"bar": "missed, with an error in a change of 1.18 J/m², against a bar of 0.45 and 1.44 for predicting no change", "least_change_taken_as_resolved": "1.45 J/m²"}, "contact potential": {"bar": "missed, with an error in a change of 0.41 eV, against a bar of 0.30 and 0.82 for predicting no change", "least_change_taken_as_resolved": "0.45 eV"}}}, "warnings": ["Nothing tests how far the two crystals would react in time, or whether this interface could be grown. Other faces, endings or oxygen contents can give very different values."], "substrate": {"formula": "Mo2B", "space_group": "I4/mcm", "lattice_lengths_A": [5.533, 5.533, 4.753], "face": "(211)", "cells_in_the_ending": 1, "outer_planes_before_relaxing": "MoB, Mo₂ at 0.5 Å, MoB at 1.0 Å, MoB at 2.3 Å", "on_the_relaxed_bare_face": "each element's outermost atom lies at a depth of 0.0 Å for B and 0.2 Å for Mo", "bare_work_function_eV": 4.76}, "film": {"formula": "Mo5Si3", "space_group": "I4/mcm", "lattice_lengths_A": [9.634, 9.634, 4.892], "face": "(110)", "cells_in_the_ending": 1, "outer_planes_before_relaxing": "Mo₂Si, Mo₂ at 1.0 Å, Mo₂Si₂ at 2.4 Å", "on_the_relaxed_bare_face": "each element's outermost atom lies at a depth of 0.0 Å for Si and 0.2 Å for Mo", "note": "The lattice lengths are the unstrained crystal's, and the bare levels the strained film's.", "bare_work_function_eV": 4.57}, "fit": "3 cells of Mo₅Si₃(110) on 3 of Mo₂B(211), with [1-1-1] along [01-1], in 99.5 Å² and 204 atoms; the film is strained by +2.3% and −2.8% in the plane and +0.4% along its normal", "values": {"work_of_separation_J_per_m2": 4.78, "shortest_distance_across_A": 2.16, "contact_potential_eV": -0.19}, "standard_errors": {}, "definitions": {"work_of_separation_J_per_m2": "The energy to part the interface into two relaxed slabs, with the film still strained.", "shortest_distance_across_A": "The shortest distance between an atom of the substrate and one of the film.", "contact_potential_eV": "The film's work function less the substrate's, on the bare faces that join."}, "search": ["the learned potential PET-MAD, with D3's dispersion, relaxed 30 placings of 3 pairs of endings, and has a work of separation of 4.75 J/m² for this one", "Mo₂B ends, before relaxing and in one cell of its face, in MoB, Mo₂ at 0.5 Å, MoB at 1.0 Å, MoB at 2.3 Å", "Mo₅Si₃ ends, before relaxing and in one cell of its face, in Mo₂Si, Mo₂ at 1.0 Å, Mo₂Si₂ at 2.4 Å"], "other_endings": ["in the same DFT with Mo₅Si₃ ending in Si, Mo₂Si at 1.0 Å, Mo₂ at 2.0 Å (the cut goes through a plane of Si₂, and leaves it partly filled, with Si), which ranks 0.31 J/m² behind: contact potential +0.12 eV and work of separation 4.61 J/m², with a bare work function of 4.89 eV for Mo₅Si₃ and Si–B nearest across (its joined cell's furthest atom, of Si, moved 2.26 Å; less sure, for a rearranged joined cell and a rearranged bare slab)", "in the same DFT with Mo₅Si₃ ending in Si₂, Mo₂Si at 1.0 Å, Mo₂ at 2.0 Å, which ranks 0.79 J/m² behind: contact potential +0.13 eV and work of separation 3.98 J/m², with a bare work function of 4.89 eV for Mo₅Si₃ and Si–B nearest across (its joined cell's furthest atom, of Mo, moved 0.45 Å)"], "bonding": "shortest distance across 2.16 Å (Mo–B, the film's atom first); contacts within 1.17 times their covalent radii and 0.7 Å of both atoms' shortest: Mo–B 8.0 per nm² at 2.16–2.59 Å, Mo–Mo 23.1 per nm² at 2.39–3.36 Å, Si–Mo 8.0 per nm² at 2.50–2.98 Å", "structure": {"cell_A": [[-0.876, 7.242, 0.0], [-13.734, 0.0, 0.0], [0.0, 0.0, 40.32]], "symbols": "B Mo Mo Mo Mo B B Mo Mo Mo Mo B B Mo Mo Mo Mo B B Mo Mo Mo Mo B B Mo Mo Mo Mo B B Mo Mo Mo Mo B B Mo Mo Mo Mo B B Mo Mo Mo Mo B B Mo Mo Mo Mo B B Mo Mo Mo Mo B B Mo Mo Mo Mo B B Mo Mo Mo Mo B B Mo Mo Mo Mo B B Mo Mo Mo Mo B B Mo Mo Mo Mo B B Mo Mo Mo Mo B B Mo Mo Mo Mo B B Mo Mo Mo Mo B Si Si Mo Mo Si Mo Mo Mo Mo Si Si Mo Mo Si Mo Mo Si Si Mo Mo Si Mo Mo Mo Mo Si Si Mo Mo Si Mo Mo Si Si Mo Mo Si Mo Mo Mo Mo Si Si Mo Mo Si Mo Mo Si Si Mo Mo Si Mo Mo Mo Mo Si Si Mo Mo Si Mo Mo Si Si Mo Mo Si Mo Mo Mo Mo Si Si Mo Mo Si Mo Mo Si Si Mo Mo Si Mo Mo Mo Mo Si Si Mo Mo Si Mo Mo", "substrate_atoms": 108, "positions_from_the_learned_potential_A": [[-8.2, 3.38, 7.28], [-5.8, 6.93, 7.46], [-5.92, 3.89, 7.55], [-7.03, 1.39, 7.7], [-8.15, 5.62, 7.89], [-4.66, 2.0, 7.78], [-7.09, 7.12, 9.34], [-8.25, 3.44, 9.52], [-8.45, 0.45, 9.69], [-5.86, 5.15, 9.75], [-6.0, 2.2, 10.07], [-8.11, 5.73, 10.22], [-9.52, 3.79, 11.47], [-7.01, 7.22, 11.63], [-7.18, 4.22, 11.93], [-8.36, 1.82, 11.97], [-9.34, 6.05, 12.32], [-6.07, 2.16, 12.5], [-7.31, 0.45, 13.59], [-9.5, 3.8, 13.77], [-5.01, 0.81, 14.13], [-7.09, 5.65, 14.18], [-7.24, 2.64, 14.47], [-9.33, 6.07, 14.62], [-6.14, 4.18, 15.84], [-7.37, 0.41, 15.99], [-8.41, 4.68, 16.31], [-4.93, 2.21, 16.37], [-6.01, 6.46, 16.66], [-7.17, 2.73, 16.74], [-8.62, 0.62, 18.06], [-6.16, 4.29, 18.15], [-6.35, 1.26, 18.49], [-8.28, 5.96, 18.75], [-8.45, 2.91, 18.65], [-5.95, 6.67, 19.06], [-3.62, 3.38, 7.28], [-1.22, 6.93, 7.46], [-1.34, 3.89, 7.55], [-2.45, 1.39, 7.7], [-3.58, 5.62, 7.89], [-13.82, 2.0, 7.78], [-2.51, 7.12, 9.34], [-3.67, 3.44, 9.52], [-3.88, 0.45, 9.69], [-1.28, 5.15, 9.75], [-1.42, 2.2, 10.07], [-3.53, 5.73, 10.22], [-4.94, 3.79, 11.47], [-2.44, 7.22, 11.63], [-2.6, 4.22, 11.93], [-3.78, 1.82, 11.97], [-4.76, 6.05, 12.32], [-1.49, 2.16, 12.5], [-2.73, 0.45, 13.59], [-4.92, 3.8, 13.77], [-0.44, 0.82, 14.14], [-2.51, 5.64, 14.16], [-2.65, 2.64, 14.47], [-4.77, 6.07, 14.64], [-1.55, 4.14, 15.86], [-2.8, 0.44, 16.0], [-3.79, 4.68, 16.29], [-0.36, 2.17, 16.41], [-1.43, 6.44, 16.61], [-2.55, 2.72, 16.74], [-4.11, 0.79, 18.18], [-1.46, 4.21, 18.19], [-1.81, 1.29, 18.6], [-3.77, 6.13, 18.48], [-3.83, 3.2, 18.62], [-1.43, 6.41, 18.82], [-12.78, 3.38, 7.28], [-10.37, 6.93, 7.46], [-10.5, 3.89, 7.55], [-11.61, 1.39, 7.7], [-12.73, 5.62, 7.89], [-9.24, 2.0, 7.78], [-11.66, 7.12, 9.34], [-12.82, 3.44, 9.52], [-13.03, 0.45, 9.69], [-10.43, 5.15, 9.75], [-10.58, 2.2, 10.07], [-12.68, 5.73, 10.22], [-14.1, 3.79, 11.47], [-11.59, 7.22, 11.63], [-11.76, 4.22, 11.93], [-12.94, 1.82, 11.97], [-13.91, 6.05, 12.32], [-10.65, 2.16, 12.5], [-11.88, 0.45, 13.59], [-14.07, 3.8, 13.77], [-9.6, 0.8, 14.12], [-11.67, 5.63, 14.18], [-11.82, 2.62, 14.47], [-13.91, 6.07, 14.63], [-10.73, 4.14, 15.85], [-11.95, 0.42, 16.0], [-12.98, 4.63, 16.31], [-9.52, 2.19, 16.32], [-10.55, 6.41, 16.62], [-11.77, 2.72, 16.79], [-13.29, 0.71, 18.13], [-10.7, 4.24, 18.18], [-10.85, 1.27, 18.41], [-12.86, 6.05, 18.51], [-12.97, 2.92, 18.95], [-10.59, 6.46, 18.94], [-7.44, 6.24, 33.04], [-4.42, 0.21, 33.01], [-3.29, 6.24, 31.98], [-2.12, 3.84, 31.98], [-4.85, 3.83, 32.0], [-3.8, 1.73, 31.01], [-5.91, 5.93, 31.01], [-3.79, 4.43, 29.61], [-1.64, 5.64, 29.61], [-3.75, 7.07, 29.62], [-1.67, 3.01, 29.62], [-5.92, 5.96, 28.25], [-3.79, 1.7, 28.24], [-4.85, 3.83, 27.35], [-2.11, 3.84, 27.22], [-3.3, 6.24, 27.22], [-4.41, 0.21, 26.21], [-7.43, 6.25, 26.21], [-5.44, 5.0, 25.21], [-4.26, 2.62, 25.22], [-2.71, 5.01, 25.09], [-1.61, 2.93, 24.16], [-3.78, 7.1, 24.18], [-1.67, 5.64, 22.76], [-3.75, 4.36, 22.77], [-5.87, 5.82, 22.86], [-3.61, 1.81, 22.9], [-3.76, 7.12, 21.38], [-1.64, 2.81, 21.13], [-2.76, 4.94, 20.44], [-4.36, 2.0, 20.61], [-5.45, 4.98, 20.53], [-11.72, 3.83, 33.04], [-9.58, 5.04, 33.01], [-7.58, 3.83, 31.98], [-6.41, 1.42, 31.98], [-9.14, 1.42, 32.0], [-8.96, 6.56, 31.01], [-10.19, 3.52, 31.01], [-8.07, 2.02, 29.61], [-5.92, 3.22, 29.61], [-8.04, 4.65, 29.62], [-5.96, 0.59, 29.62], [-10.2, 3.55, 28.25], [-8.95, 6.53, 28.24], [-9.14, 1.42, 27.35], [-6.4, 1.42, 27.22], [-7.59, 3.83, 27.22], [-9.57, 5.04, 26.21], [-11.72, 3.83, 26.21], [-9.72, 2.63, 25.22], [-8.52, 0.23, 25.19], [-7.0, 2.62, 25.1], [-5.96, 0.46, 24.16], [-8.07, 4.74, 24.12], [-5.88, 3.11, 22.83], [-8.07, 2.01, 22.81], [-10.16, 3.56, 22.88], [-9.06, 6.6, 22.73], [-8.08, 4.7, 21.42], [-6.07, 0.14, 21.21], [-6.86, 2.65, 20.55], [-8.63, 0.54, 20.4], [-10.14, 2.75, 20.58], [-2.27, 1.41, 33.04], [-13.87, 2.62, 33.01], [-11.87, 1.41, 31.98], [-11.57, 6.25, 31.98], [-14.3, 6.24, 32.0], [-13.25, 4.14, 31.01], [-0.74, 1.1, 31.01], [-13.24, 6.85, 29.61], [-10.21, 0.81, 29.61], [-12.32, 2.24, 29.62], [-11.12, 5.42, 29.62], [-0.75, 1.13, 28.25], [-13.24, 4.11, 28.24], [-14.3, 6.24, 27.35], [-11.56, 6.25, 27.22], [-11.87, 1.42, 27.22], [-13.86, 2.62, 26.21], [-2.27, 1.42, 26.21], [-0.29, 0.2, 25.2], [-13.73, 5.06, 25.24], [-11.29, 0.22, 25.14], [-11.09, 5.39, 24.19], [-12.33, 2.36, 24.22], [-10.24, 0.85, 22.88], [-13.24, 6.88, 22.88], [-0.85, 1.02, 22.8], [-13.18, 4.32, 22.92], [-12.44, 2.4, 21.58], [-11.06, 5.22, 20.93], [-11.26, 0.2, 20.63], [-13.82, 5.0, 20.59], [-0.08, 0.43, 20.5]], "relaxed_positions_A": [[-8.2, 3.38, 7.28], [-5.8, 6.93, 7.46], [-5.92, 3.89, 7.55], [-7.03, 1.39, 7.7], [-8.15, 5.62, 7.89], [-4.66, 2.0, 7.78], [-7.09, 7.12, 9.34], [-8.25, 3.44, 9.52], [-8.45, 0.45, 9.69], [-5.86, 5.15, 9.75], [-6.0, 2.2, 10.07], [-8.11, 5.73, 10.22], [-9.52, 3.79, 11.47], [-7.01, 7.22, 11.63], [-7.18, 4.22, 11.93], [-8.36, 1.82, 11.97], [-9.34, 6.05, 12.32], [-6.07, 2.16, 12.5], [-7.31, 0.45, 13.59], [-9.5, 3.8, 13.77], [-5.01, 0.8, 14.12], [-7.11, 5.65, 14.18], [-7.22, 2.63, 14.49], [-9.37, 6.03, 14.64], [-6.11, 4.21, 15.83], [-7.38, 0.4, 16.01], [-8.38, 4.67, 16.31], [-4.94, 2.2, 16.37], [-6.0, 6.47, 16.7], [-7.17, 2.71, 16.75], [-8.61, 0.61, 18.08], [-6.17, 4.26, 18.16], [-6.32, 1.25, 18.51], [-8.28, 5.94, 18.78], [-8.46, 2.91, 18.65], [-5.93, 6.69, 19.1], [-3.62, 3.38, 7.28], [-1.22, 6.93, 7.46], [-1.34, 3.89, 7.55], [-2.45, 1.39, 7.7], [-3.58, 5.62, 7.89], [-13.82, 2.0, 7.78], [-2.51, 7.12, 9.34], [-3.67, 3.44, 9.52], [-3.88, 0.45, 9.69], [-1.28, 5.15, 9.75], [-1.42, 2.2, 10.07], [-3.53, 5.73, 10.22], [-4.94, 3.79, 11.47], [-2.44, 7.22, 11.63], [-2.6, 4.22, 11.93], [-3.78, 1.82, 11.97], [-4.76, 6.05, 12.32], [-1.49, 2.16, 12.5], [-2.73, 0.45, 13.59], [-4.92, 3.8, 13.77], [-0.43, 0.81, 14.13], [-2.53, 5.65, 14.17], [-2.63, 2.64, 14.5], [-4.82, 6.04, 14.66], [-1.52, 4.17, 15.86], [-2.82, 0.4, 15.99], [-3.78, 4.66, 16.28], [-0.35, 2.18, 16.43], [-1.41, 6.45, 16.65], [-2.56, 2.68, 16.76], [-4.09, 0.8, 18.18], [-1.47, 4.2, 18.21], [-1.81, 1.28, 18.6], [-3.77, 6.11, 18.5], [-3.83, 3.18, 18.61], [-1.42, 6.4, 18.87], [-12.78, 3.38, 7.28], [-10.37, 6.93, 7.46], [-10.5, 3.89, 7.55], [-11.61, 1.39, 7.7], [-12.73, 5.62, 7.89], [-9.24, 2.0, 7.78], [-11.66, 7.12, 9.34], [-12.82, 3.44, 9.52], [-13.03, 0.45, 9.69], [-10.43, 5.15, 9.75], [-10.58, 2.2, 10.07], [-12.68, 5.73, 10.22], [-14.1, 3.79, 11.47], [-11.59, 7.22, 11.63], [-11.76, 4.22, 11.93], [-12.94, 1.82, 11.97], [-13.91, 6.05, 12.32], [-10.65, 2.16, 12.5], [-11.88, 0.45, 13.59], [-14.07, 3.8, 13.77], [-9.6, 0.78, 14.11], [-11.69, 5.63, 14.19], [-11.8, 2.63, 14.51], [-13.95, 6.04, 14.65], [-10.71, 4.17, 15.86], [-11.97, 0.4, 15.99], [-12.97, 4.63, 16.32], [-9.53, 2.22, 16.34], [-10.54, 6.43, 16.65], [-11.78, 2.71, 16.82], [-13.27, 0.7, 18.15], [-10.71, 4.25, 18.2], [-10.83, 1.26, 18.43], [-12.84, 6.05, 18.54], [-13.0, 2.91, 18.99], [-10.58, 6.45, 18.94], [-7.46, 6.24, 33.09], [-4.44, 0.21, 33.06], [-3.32, 6.24, 32.03], [-2.15, 3.84, 32.03], [-4.88, 3.83, 32.06], [-3.82, 1.73, 31.06], [-5.93, 5.93, 31.06], [-3.81, 4.43, 29.66], [-1.66, 5.64, 29.66], [-3.78, 7.07, 29.67], [-1.7, 3.01, 29.67], [-5.94, 5.96, 28.3], [-3.81, 1.7, 28.3], [-4.88, 3.83, 27.4], [-2.14, 3.84, 27.27], [-3.33, 6.24, 27.27], [-4.44, 0.21, 26.26], [-7.46, 6.25, 26.26], [-5.47, 5.03, 25.25], [-4.3, 2.61, 25.28], [-2.74, 5.01, 25.12], [-1.63, 2.92, 24.19], [-3.79, 7.11, 24.21], [-1.68, 5.61, 22.8], [-3.78, 4.37, 22.82], [-5.9, 5.79, 22.88], [-3.7, 1.81, 22.98], [-3.83, 7.16, 21.44], [-1.65, 2.77, 21.22], [-2.82, 4.9, 20.47], [-4.32, 2.1, 20.69], [-5.48, 5.0, 20.55], [-11.75, 3.83, 33.09], [-9.61, 5.04, 33.06], [-7.61, 3.83, 32.03], [-6.44, 1.42, 32.03], [-9.16, 1.42, 32.06], [-8.99, 6.56, 31.06], [-10.22, 3.52, 31.06], [-8.1, 2.02, 29.66], [-5.95, 3.22, 29.66], [-8.06, 4.65, 29.67], [-5.98, 0.59, 29.67], [-10.23, 3.55, 28.3], [-8.98, 6.53, 28.3], [-9.16, 1.42, 27.4], [-6.42, 1.42, 27.27], [-7.61, 3.83, 27.27], [-9.6, 5.04, 26.26], [-11.74, 3.83, 26.26], [-9.74, 2.64, 25.27], [-8.54, 0.21, 25.23], [-7.03, 2.61, 25.14], [-5.95, 0.46, 24.18], [-8.09, 4.75, 24.19], [-5.93, 3.13, 22.89], [-8.09, 2.01, 22.84], [-10.17, 3.54, 22.92], [-9.05, 6.62, 22.77], [-8.12, 4.74, 21.41], [-6.03, 0.18, 21.26], [-6.88, 2.66, 20.58], [-8.59, 0.53, 20.42], [-10.14, 2.69, 20.62], [-2.3, 1.41, 33.09], [-13.89, 2.62, 33.06], [-11.89, 1.41, 32.03], [-11.6, 6.25, 32.03], [-14.33, 6.24, 32.06], [-13.27, 4.14, 31.06], [-0.77, 1.1, 31.06], [-13.26, 6.85, 29.66], [-10.23, 0.81, 29.66], [-12.35, 2.24, 29.67], [-11.14, 5.42, 29.67], [-0.78, 1.14, 28.3], [-13.26, 4.11, 28.3], [-14.32, 6.24, 27.4], [-11.59, 6.25, 27.27], [-11.9, 1.42, 27.27], [-13.89, 2.62, 26.26], [-2.29, 1.42, 26.26], [-0.31, 0.22, 25.24], [-13.76, 5.04, 25.28], [-11.32, 0.21, 25.18], [-11.12, 5.39, 24.22], [-12.35, 2.36, 24.27], [-10.25, 0.85, 22.94], [-13.24, 6.86, 22.91], [-0.82, 1.0, 22.85], [-13.23, 4.31, 22.94], [-12.46, 2.41, 21.62], [-11.02, 5.15, 20.88], [-11.23, 0.17, 20.67], [-13.86, 4.97, 20.61], [-0.06, 0.44, 20.53]], "largest_force_eV_per_A": 0.012}, "run_times": ["structure search with the learned potential PET-MAD and D3 (204 atoms): 466 s on 16 vCPUs (AMD EPYC).", "r²SCAN+rVV10 relaxation of a slab in our DFT code, 7 runs (96 to 204 atoms): 77 to 947 s each on 16 vCPUs (AMD EPYC, Intel Xeon).", "r²SCAN+rVV10 single point of a slab in our DFT code, 3 runs (204 atoms): 296 to 493 s each on 60 vCPUs (AMD EPYC, Intel Xeon).", "r²SCAN+rVV10 single point of a slab in our DFT code, 4 runs (96 to 108 atoms): 170 to 242 s each on 16 vCPUs (AMD EPYC)."]}